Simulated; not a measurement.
{"formula": "TaNb2VSe8", "space_group": "R3m", "property": "plasma frequency and Fermi velocity", "method": {"name": "r²SCAN+rVV10", "program": "The DFT code and BoltzTraP2 26.3.1", "known_error": "In our tests on 28 metals, its plasma frequencies missed the measured ones by 13% in the median and were mostly too high, most of all in the magnets Fe and FeSn, at 1.7 and 2.6 times the measured."}, "notes": ["BoltzTraP2 interpolated the bands from 595 irreducible k-points. The sums over the Fermi surface are at 300 K, without spin–orbit coupling. The plasma frequency is Drude's, unscreened. All electrons are taken to have one mean free path λ, which isn't calculated. Correlations that make electrons heavier are left out.", "These are the figures of the magnetic order that is given, and can change much with that order.", "The remaining notes are on the crystal's structure and ground state.", "Without a U, r²SCAN+rVV10 can turn an insulating sulfide or selenide with moments into a metal, as r²SCAN did GaV₄S₈ in our tests, though most such metals had no gap in HSE06 either.", "r²SCAN+rVV10 can give a metal moments that are too large, or that the real one lacks, and can choose the wrong order."], "caution": "The crystal's structure or ground state is in some doubt; see the notes after the results.", "values": {"plasma_frequency_eV": 1.42, "rms_fermi_velocity_1e5_m_per_s": 2.26, "resistivity_times_mean_free_path_1e-16_ohm_m2": 63.4, "lowest_plasma_frequency_eV": 0.41, "highest_plasma_frequency_eV": 1.72, "resistivity_times_mean_free_path_along_best_axis_1e-16_ohm_m2": 43.3, "resistivity_times_mean_free_path_along_worst_axis_1e-16_ohm_m2": 912, "spin_polarisation_of_current_percent": 13}, "structure": {"cell": {"a": 3.441, "c": 77.075}, "sites": [["Ta", "3a", 0, 0, 0], ["Nb", "3a", 0, 0, 0.249], ["Nb", "3a", 0, 0, 0.4982], ["V", "3a", 0, 0, 0.7493], ["Se", "3a", 0, 0, 0.0625], ["Se", "3a", 0, 0, 0.1029], ["Se", "3a", 0, 0, 0.3117], ["Se", "3a", 0, 0, 0.355], ["Se", "3a", 0, 0, 0.5606], ["Se", "3a", 0, 0, 0.6042], ["Se", "3a", 0, 0, 0.8098], ["Se", "3a", 0, 0, 0.8533]], "relaxed_in": "r²SCAN+rVV10", "starting_structure": "a calculated one, made by putting other elements into a structure from the Materials Project or the Crystallography Open Database and relaxing it with the learned potential PET-OMat"}, "ground_state": {"method": "r²SCAN+rVV10", "program": "dft", "energy_above_hull_meV_per_atom": 19, "magnetic_order": "ferromagnetic", "kind_of_order_is_decided_in_this_method": false}, "notes_on_the_results": {"notes": ["The plasma frequency is 1.72 eV in the ab plane and 0.41 along c, with a root mean square of 1.42.", "The resistivity times λ is 43.3 × 10⁻¹⁶ Ω m² in the ab plane and 912 along c, with a harmonic mean of 63.4.", "The mean plasma frequency is 1.07 eV for the majority spin and 0.94 eV for the minority spin, which add in squares. In these sums the two spins have 0.09 and 0.24 states per eV and atom, with root-mean-square velocities of 3.23 and 1.75 × 10⁵ m/s. With one relaxation time, the current's spin polarisation is 13%, in favour of the majority spin.", "The remaining notes are on the crystal's structure and ground state.", "The crystal's relaxation moved far from the starting structure.", "The magnetic order is undecided, since the lowest states are too close to rank with confidence."]}, "run_times": {"this_property": ["r²SCAN+rVV10 single point with band energies, 7 runs (12 atoms, 392 k-points, spin-polarised): from 30 s (bands at 40 k-points) to 2.6 min (bands at 595 k-points) on 16 vCPUs (AMD EPYC), summing to 10 min.", "BoltzTraP2, band interpolation and Boltzmann transport, 4 runs (12 atoms, 11 bands): from 5 s (40 irreducible k-points) to 7 s (595 irreducible k-points) on 4 vCPUs (AMD EPYC), summing to 22 s.", "Together these used 2.8 vCPU-hours."]}}